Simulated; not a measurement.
{"formula": "BaSrNBr", "space_group": "R3m", "property": "effective masses", "method": {"name": "r²SCAN+rVV10 without spin–orbit coupling or phonons, as the bare bands' conductivity masses, averaged over each edge's carriers at 300 K", "program": "The DFT code and BoltzTraP2 26.3.1", "known_error": "We have no test on bands as narrow as its holes', whose masses depend strongly on the functional, and whose real carriers often hop as small polarons, while in our tests the electrons' masses of 12 semiconductors were 8% off HSE06's."}, "notes": ["A carrier's mass is the harmonic mean over directions.", "The distance to the next band is the least at one k-point, among the states within 0.1 eV of the edge.", "Coordinates of k are in the reciprocal axes of the conventional cell.", "The remaining notes are on the crystal's structure and ground state.", "The gap in r²SCAN+rVV10 is typically 20 to 30% too narrow, by our tests."], "structure": {"cell": {"a": 3.966, "c": 22.924}, "sites": [["Ba", "3a", 0, 0, 0], ["Sr", "3a", 0, 0, 0.2103], ["N", "3a", 0, 0, 0.6024], ["Br", "3a", 0, 0, 0.7793]], "relaxed_in": "r²SCAN+rVV10", "starting_structure": "a calculated one from the Alexandria database"}, "values": {"electron_mass_mₑ": 0.68, "electron_masses_by_direction_mₑ": {"in the ab plane": 0.66, "along c": 0.72}, "electron_density_of_states_mass_mₑ": 1.6, "effective_density_of_conduction_states_at_300_K_per_cm3": 5e+19, "conduction_bottom_at": "zone-boundary point k = (0, 0.5, 1)", "distance_to_the_next_conduction_band_eV": 1.63, "hole_mass_mₑ": 10, "hole_masses_by_direction_mₑ": {"in the ab plane": 7.5, "along c": 47}, "hole_density_of_states_mass_mₑ": 27, "effective_density_of_valence_states_at_300_K_per_cm3": 3.5e+21, "valence_top_at": "near k = (0.31, 0.31, 0)", "distance_to_the_next_valence_band_eV": 0.01}, "ground_state": {"method": "r²SCAN+rVV10", "program": "dft", "energy_above_hull_meV_per_atom": 0, "magnetic_order": "none"}, "notes_on_the_results": {"notes": ["The valence band comes within 0.02 eV of its top at a point near k = (0.35, 0.29, 0.5) too."]}, "run_times": {"this_property": ["r²SCAN+rVV10 single point with band energies, 6 runs (4 atoms, 100 k-points): from 3 s (bands at 1 k-point) to 11 s (bands at 320 k-points) on 4 vCPUs (AMD EPYC), summing to 44 s.", "BoltzTraP2, band interpolation and Boltzmann transport (4 atoms, 4 bands, 561 irreducible k-points): 7 s on 4 vCPUs (Intel Xeon).", "Together these used 3.4 vCPU-minutes."]}}